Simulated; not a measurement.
{"formula": "Sc3ZnIn2", "space_group": "P4/mmm", "property": "magnetic moments under pressure", "method": {"name": "r²SCAN, from cells of slightly less and more volume with the shape and atoms relaxed, at 0 K", "program": "dft", "known_error": "In our tests of r²SCAN on three strongly magnetic metals, the net moment's fall with pressure was within 12% of the measured one in two of them, but three times too small in YFe₂, and in 29 crystals whose d ln m/d ln V was 1 or more, another meta-GGA found no magnetic order in half, and typically differed by a factor of two in the rest."}, "notes": ["The remaining notes are on the crystal's structure and ground state.", "r²SCAN can give a metal moments that are too large, or that the real one lacks, and can choose the wrong order."], "structure": {"cell": {"a": 3.376, "c": 11.041}, "sites": [["Sc", "1a", 0, 0, 0], ["Sc", "2g", 0, 0, 0.354], ["Zn", "1d", 0.5, 0.5, 0.5], ["In", "2h", 0.5, 0.5, 0.1791]], "relaxed_in": "r²SCAN", "starting_structure": "a calculated one from the Alexandria database"}, "values": {"log_moment_slope_with_log_volume": 0.82, "hydrostatic_bulk_modulus_GPa": 74.3}, "ground_state": {"method": "r²SCAN", "program": "dft", "energy_above_hull_meV_per_atom": 7, "magnetic_order": "antiferromagnetic"}, "notes_on_the_results": {"notes": ["With 2% less and more volume (steps of 0.02 in ln V), and the shape and atoms relaxed, in the same magnetic order, the pressure changes by +1.56 and −1.42 GPa, which is a bulk modulus of 74.3 GPa. Each 1% of volume changes a by 0.31% and c by 0.38%.", "The integral of the spin density's size, which is 0.19 μB per atom, changes by −1.65% when squeezed and by +1.64% when stretched, so d ln m/d ln V is 0.82."]}, "run_times": {"this_property": ["r²SCAN relaxation in a fixed cell, 7 runs (12 atoms, 484 k-points, spin-polarised): from 16 s (1 step) to 28 s (3 steps) on 16 vCPUs (AMD EPYC), summing to 2.5 min."]}}